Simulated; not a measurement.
{"formula": "Sc6As2PS3", "space_group": "C2/m", "property": "plasma frequency and Fermi velocity", "method": {"name": "r²SCAN", "program": "The DFT code and BoltzTraP2 26.3.1", "known_error": "In our tests on 28 metals, its plasma frequencies missed the measured ones by 13% in the median and were mostly too high, most of all in the magnets Fe and FeSn, at 1.7 and 2.6 times the measured."}, "notes": ["BoltzTraP2 interpolated the bands from 13885 irreducible k-points. The sums over the Fermi surface are at 300 K, without spin–orbit coupling. The plasma frequency is Drude's, unscreened. All electrons are taken to have one mean free path λ, which isn't calculated. Correlations that make electrons heavier are left out."], "values": {"plasma_frequency_eV": 4.41, "rms_fermi_velocity_1e5_m_per_s": 6.17, "resistivity_times_mean_free_path_1e-16_ohm_m2": 16.3, "lowest_plasma_frequency_eV": 4.06, "highest_plasma_frequency_eV": 4.76, "resistivity_times_mean_free_path_along_best_axis_1e-16_ohm_m2": 14.4, "resistivity_times_mean_free_path_along_worst_axis_1e-16_ohm_m2": 18.4}, "structure": {"cell": {"a": 16.404, "b": 3.762, "c": 7.535, "beta": 103.2}, "sites": [["Sc", "4i", 0.1631, 0, 0.0795], ["Sc", "4i", 0.1657, 0, 0.5843], ["Sc", "4i", 0.4993, 0, 0.2404], ["As", "4i", 0.3333, 0, 0.6667], ["P", "2a", 0, 0, 0], ["S", "2c", 0, 0, 0.5], ["S", "4i", 0.3327, 0, 0.1665]], "relaxed_in": "r²SCAN", "starting_structure": "a calculated one from the Alexandria database"}, "ground_state": {"method": "r²SCAN", "program": "dft", "energy_above_hull_meV_per_atom": 9, "magnetic_order": "none"}, "notes_on_the_results": {"notes": ["The plasma frequency is 4.76 eV along a, 4.36 along b and 4.06 normal to the ab plane, with a root mean square of 4.41. On their own k-mesh, these sums have 0.37 states per eV and atom at the Fermi level.", "The resistivity times λ is 14.4 × 10⁻¹⁶ Ω m² at 2° from a, 16.7 along b and 18.4 at 2° from the normal to the ab plane, with a harmonic mean of 16.3."]}, "run_times": {"this_property": ["r²SCAN single point with band energies, 20 runs (12 atoms, 240 k-points): from 12 s (bands at 86 k-points) to 70 s (bands at 1,984 k-points) on 16 vCPUs (AMD EPYC), summing to 13 min.", "BoltzTraP2, band interpolation and Boltzmann transport, 4 runs (12 atoms, 5 bands): from 5 s (614 irreducible k-points) to 17 s (2,018 irreducible k-points) on 4 vCPUs (AMD EPYC), summing to 34 s.", "BoltzTraP2, band interpolation and Boltzmann transport, 2 runs (12 atoms, 5 bands): 1.9 min (6,421 irreducible k-points) and 12 min (13,885 irreducible k-points) on 32 vCPUs.", "Together these used 11 vCPU-hours."]}}